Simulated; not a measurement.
{"film": "TiN", "face": "TiN(100)", "precursor": "TiCl4", "co_reactants": ["(CH3)3CNH2"], "about": "A calculated cycle of thermal atomic layer deposition (ALD), in growth on one face of the film itself, so it says nothing of nucleation on another material. Its values are calculated, and use a measurement only where they say so. The precursor and the process may never have been tried, and volatility wasn't calculated. * marks an adsorbed species, (g) a gas and (s) a solid. Formulas show which atoms are joined, and no multiple bonds.", "caveat": "In rev-vdW-DF2's tests of this slab with Cl, CO and an adatom, a finer k-mesh than the energies' moved an energy of adsorption by up to 0.03 eV (1.4%), a wider cell (where the site was the same) by 0.010 eV (0.5%), and more held layers by 0.12 eV (6.2%), where the percentages are of those energies' mean size. Its low work function can bring the program's warning of density in the vacuum, but 7.5 Å more vacuum moved the energies of NH₃, NH₂ and Br by under 0.001 eV (0.1% of their binding). Vibrations are taken on a rigid slab, so by the reduced mass the stretch of a bond to one of its N, other than H's, can be a quarter or more too low.", "series": ["Thermal ALD on TiN(100) with (CH3)3CNH2, in which the metal's precursor changes", "Thermal ALD on TiN(100) from TiCl4, in which the co-reactant changes", "Thermal ALD from TiCl4 and (CH3)3CNH2, in which the film or its face changes"], "conditions": "TiCl4 at 10 Pa for 2 s, then (CH3)3CNH2 at 100 Pa for 10 s, each followed by 5 s in vacuum.", "method": {"slab": "The slab was cut from the crystal at rev-vdW-DF2's lattice (a = 4.230 Å), and is 6.4 Å thick, with its lowest 50% of atoms held and N and Ti outermost. In rev-vdW-DF2 it had the lowest surface energy of 6 endings with the film's own formula, of 6 low-index faces that aren't polar, each in its smallest cell.", "dft": "Plane-wave PAW DFT in our DFT code. Each adsorbed fragment and each step was calculated alone on a slab about 11 to 14 Å wide. Learned potentials proposed poses and paths, and rev-vdW-DF2 gave the structures and the adsorbates' harmonic vibrations. r²SCAN+rVV10, optB88-vdW and RPBE are single points on those. optB88-vdW is close kin to rev-vdW-DF2, so their agreement shows little. RPBE has no dispersion, and can leave a molecule unbound on those structures, which acts as a false barrier to its landing, so its kinetics means little for bulky precursors.", "network": "The steps were listed by rule: the loss of each ligand, the scissions of small fragments, chosen transfers of H and of ligands, and the ways to volatile products. A step outside that list may be faster. A metal complex or silane that any of our cycles doses is taken only in the pose in which it lands, even where a step makes it on the face. Some have a form that is lower by 0.2 to about 2 eV, so such a step can be far too slow. A larger ligand breaks down only by the one or two routes that a rough search with the learned potential PET-MAD found easiest, and takes H in one order. That choice matters: for one Ru precursor, adding other cycles' carbon fragments cut the growth 7 to 600 times, and the precursor's own deposition thousands of times. On a nitride the metal can also take one NH3, or a fragment of it, which may have fewer H as ligands leave. It keeps that while its other ligands leave in one assumed order. The metal and its N then join a nitride as at a kink, bare or with one adsorbed O, or in the further run with one halogen, and nitrides can grow in every run. No N bridges two adsorbed metal atoms, and the slab's own N can be bonded to, but leaves only by way of the solid. An amine or a hydrazine gives the metal N only by breaking on the face. For crowding, species with only N, H and the metal count as a co-reactant's, whichever reactant brought their N.", "rates": "Harmonic transition-state theory, on the adsorbates' own modes less a saddle's lowest, with those under 50 cm⁻¹ raised to that, and ideal gases with their full entropy. There's no tunnelling, and equivalent paths count once. Diffusion and a molecule's landing in its adsorbed state are assumed to have no barrier. An atom joins or leaves a solid, with no barrier, as a bare adatom. On a flat face a lone one usually lies well above the solid, so the last ligand may leave more easily at a real step or island. A metal atom can also do so with one of the face's O, as at a kink, and in a further run with one halogen. Either can give etching, which may or may not be real. Where DFT's layers of a compound film's own elements, or of Al or Zn, gather into islands, atoms also pass straight between those and the solids, which can speed etching as well as growth, though a step's values are a lone adatom's. Other atoms first have to leave theirs.", "simulation": "Our own mean-field rate equations, with 15 sites a nm² and nothing fitted to measurements, ran from the clean face for up to 100 cycles. Residues can go on building up for thousands, so even a growth that isn't marked as still changing may later fall, or stop. By-products never return, one with a metal, Si or B but no C or H leaves no faster than its vapour pressure in that functional allows (where it isn't also a reactant, and the calculated solids and 100 Pa of O2 can make it up; RPBE's is often many powers of ten above the others', and can give false etching), and the face keeps its structure. In a cycle, residues stay on top and block the face, and a solid that their chemical potentials favour is only noted. The precursor was also run by itself, on the steps that all its cycles on this face share, and once more with its metal's carbides, nitrides, oxides and phosphides free to grow and one atomic layer of the film within reach. Any carbon of its own can also become graphite, with no barrier, in a third such run, and in no other. In those three its own O, and its N except on a nitride, are crowded as its other fragments are. No other solid has a surface of its own, so the model can miss the growth of an oxide that ends a real window. The cycles ended sooner only where they repeated exactly, or were very slow to integrate. Any others are marked as still changing if their deposit varied by over 5% plus 0.005 atoms a nm² in the last 30, unless they swing. A swing's mean can depend on the time steps. The metal and each calculated compound of the film's two elements can grow, with no barrier to nucleation or to mixing, though a bare metal atom reaches a compound only through its pure solid, and one atomic layer of the earlier film can react in each cycle, or in the whole of a reactant's run by itself. Many windows rest on that depth. Bare foreign adatoms that are under 1e-20 a site name no solid, unless the face also holds islands of them, or bare carbon chains.", "crowding": "A fragment's binding weakens as in DFT's layers of it, or of one with the same two or more atoms other than H, and steeply beyond the densest, which a small cell can make too sharp for a large ligand. Any other, and NH3, is raised by the layer's spreading pressure times its van der Waals footprint, and if it's volatile by at most its binding. Any attraction in DFT's layers is left out, unless single atoms gather into islands. A gas with a calculated vapour pressure counts as volatile above 1e-4 Pa, a sharp switch that can itself start or stop the growth. Only this cycle's own layers lend their curves, so another cycle on this face may crowd the same fragment differently. A molecule that may lie on top of the layer takes almost no room, so one that evaporates slowly can pile up past a layer. A metal complex's saddle is raised as its reactants are, and any other by the mean of its two sides. There are no hydrogen bonds between unlike species, so NH3 and H2O are hindered too much. In 5678 of our rev-vdW-DF2 calculations of a fragment or a saddle in a layer of another, made after this rule was chosen, the mean rise was 0.52 eV, and 0.80 eV by this rule, whose mean error was 0.50 eV (77% of the rises' mean size). 40% of those layers were of O, CO, Cl or F, and 75% on pure metals. A full layer can jam, since a step's products need their whole size in it, which can give a false lack of growth. Growth can be very sensitive to those sizes: making one residue 7% smaller cut one cycle's a hundredfold, and giving fragments that differ only in H their own sizes, in place of one, moved some onsets by over 200 K, in several functionals alike. The model also assumes that H crowds only H, that bare metal atoms crowd only each other, that a co-reactant's own O, N, halogen, Si, B, Al or Zn species crowd only each other (but for O beside a halide or oxide precursor), and that all the rest crowd each other. In DFT's layers those groups do crowd each other. The assumption stands in for a real layer's defects and for reactions on top of it, so the groups' amounts can add up to more than a real face holds. One further run has a single group. Where a layer was calculated in two cells, and its lone fragment binds more strongly in the wider one than in the narrower, that gain is left out, as is any smaller repulsion."}, "checks_against_measurements": ["This model missed our pass mark against published processes (70% of each outcome right, and temperatures within 50 K, better than guessing their median and 75% in order). So did an earlier version, whose cases guided its changes. It ran at its own doses, on flat faces, and is fitted to no case, but wasn't built blind to any. Growth counted, self-limited or not, at any temperature that the paper tried, unless one foreign solid stayed favoured. The figures are rev-vdW-DF2's. Its new cases are too few for a pass. Of 6 processes that grew the metal, it grew it in 3, but all of those are just old cases with one more dose. In 6 that grew an oxide or a nitride, it grew no metal, but nothing else either. For 7 precursors, its temperatures of decomposition were a mean 219 K from the published ones (42% of the absolute temperature; +162 K with its sign), or 120 K (23%; +40 K) if their carbon can become graphite, against 85 K for guessing their median. Many of the published ones are only upper bounds, and one is disputed. On the old cases, which are no test of the changes, it grew the metal in 19 of the 24 that did (RPBE in 4, and rev-vdW-DF2 in 2 if every adsorbate crowds every other), and wrongly in 3 of the 11 that didn't. It was off by 78 K (16%; +58 K) in 18 lowest reported temperatures of growth, against 47 K for guessing, and by 267 K (50%; +255 K) in 8 of decomposition, or 126 K (24%; +37 K) with graphite, against 86 K. Temperatures outside 50 to 650 °C count as those ends, and without graphite 9 of the 15 precursors didn't decompose below 650 °C. Most of the processes that grew the metal burn the ligands of Ru, Rh or Ir, and none confirms the model's growth from a chloride, or of a silicide or an aluminide.", "The model also missed our pass mark on published processes for Co, Cu, Ni, Pt, W and four nitrides, with no silicide or aluminide among them. They were listed beforehand, but the model was then changed after runs on closely related cycles, and a few weren't calculated. In rev-vdW-DF2 it grew the metal in 13 of 15 that did (7 if every adsorbate crowds every other, and 4 in RPBE), though two of those were only a Cu precursor's own decomposition. The count stayed at 13 until more of nitrogen's steps were added, which made it 14, but that came after these results had been seen, so the gain is no test. It grew the metal in just 2 of 12 more that had been set aside as poorer tests. It grew a conducting nitride in 2 of 10 that did, and only from 450 °C. Of 28 that gave an oxide, another nitride or nothing, it wrongly grew the conductor in 11 (4 with that crowding), and nothing in 14. With O₂ or O₃ as the only co-reactant, all 12 processes of Co, Cu, Ni and W really gave oxides, but it gave the metal in 7. It was off by a mean 122 K (23% of the absolute temperature; +89 K with its sign) in 11 lowest reported temperatures of growth, most of all on the nitrides, against 79 K for guessing their median. In 11 temperatures of decomposition, many only bounds and none on Cu or Ni, it was off by 264 K (51%; +264 K), or 135 K (26%; +84 K) with graphite, against 66 K. Those figures count as 650 °C the 2 that didn't grow below that, and the 7 that didn't decompose (1 with graphite).", "Against the tabulated enthalpies of 26 whole reactions of 12 precursors (halides, carbonyls and RuO₄), for each molecule of precursor, the mean absolute error was 1.57 eV (47% of the mean size) in rev-vdW-DF2, 1.59 (47%) in r²SCAN+rVV10, 1.94 (57%) in optB88-vdW and 1.76 (52%) in RPBE. Every one was too far uphill in every method, so the methods' spread doesn't show this error. VASP repeated three of them in all but RPBE, and was a further 0.05 to 0.36 eV uphill (2% to 13% of the error). In rev-vdW-DF2, 93 differences between them of over 0.3 eV (5.1 on average) were 15% off, and 95% had the right sign. So rev-vdW-DF2 missed our pass mark (0.5 eV and 15%). For 3 that burn two precursors' ligands, the mean absolute error was 5.53 eV (8.9% of the mean size) in rev-vdW-DF2, 4.46 (7.1%) in r²SCAN+rVV10, 5.67 (9.1%) in optB88-vdW and 4.88 (7.8%) in RPBE. So rev-vdW-DF2 missed our pass mark (the same).", "Against 15 barriers of small molecules on Ru, Rh, Ir and NiAl, derived from measurements (three are those of functionals that match molecular beams, one of them RPBE), the mean absolute error was 0.41 eV (46% of the mean size) in rev-vdW-DF2, 0.50 (55%) in r²SCAN+rVV10, 0.35 (39%) in optB88-vdW and 0.16 (18%) in RPBE. On average rev-vdW-DF2 put the 7 from the gas 0.56 eV (77%) too low, the 5 splittings on the surface 0.29 eV (31%) too low and the 3 recombinations 0.28 eV (22%) too high. In rev-vdW-DF2, 29 differences between them of over 0.2 eV (0.87 on average) were 58% off, and 86% had the right sign. So rev-vdW-DF2 missed our pass mark (0.2 eV and 25%, with differences under 50% off and 85% right in sign). RPBE met it. Trends between faces are barely tested. No measured case had a halogen, a precursor or a large ligand, or was on Mo or a silicide.", "Against 9 binding energies of H, O and small molecules on Ru, Rh and Ir, derived from measurements, the mean absolute error was 0.33 eV (29% of the mean size) in rev-vdW-DF2, 0.49 (43%) in r²SCAN+rVV10, 0.33 (29%) in optB88-vdW and 0.29 (25%) in RPBE. In rev-vdW-DF2, all of them were too strong. RPBE's error is mostly that of NH₃ and two alkanes, which it binds too weakly or not at all. In rev-vdW-DF2, 7 differences between them of over 0.2 eV (0.61 on average) were 25% off, and 100% had the right sign. So rev-vdW-DF2 missed our pass mark (0.2 eV and 25%, with differences under 50% off and 85% right in sign). Trends between faces are barely tested. No measured case had a halogen, a precursor or a large ligand, or was on Mo or a compound."], "this_network": {"fragments": 102, "steps": {"with a saddle": 176, "with no saddle on their lowest proposed path": 3, "with an estimated top": 16, "dropped, since a fragment of theirs falls apart by itself": 2, "left out for want of a value": 2}, "layers": 13, "left_out": ["TiNCl3* + H* → TiNCl2* + HCl*", "Ti(NH2)Cl* + H* → Ti(NH2)* + HCl*"]}, "how_steps_are_given": "Each functional's list is the reaction energy and the barrier (electronic, in eV), and log10 of the rate constant per second at 200, 300 and 400 °C. All are for the bare face, and count from reactants that lie apart, so crowding changes them. A rate is the constant times each reactant's coverage, and a landing's is for one site at its dose's pressure. The bonds and the prefactor are rev-vdW-DF2's, and the prefactor goes with the electronic barrier at 300 °C. The lists of fastest steps rank only scissions, chosen transfers and desorption, and not additions or most other reverse steps, which may be faster.", "cycle": {"simulation": "rev-vdW-DF2's at 525 °C", "outcome": "self-limited growth", "its last cycle's balance for each Ti atom, to two figures, without traces but with side reactions, which an endless supply of gas can make huge": "3.5 TiCl4(g) + 66 (CH3)3CNH2(g) → 0.99 TiN(s) + 2.5 TiCl3(g) + CH3C(CH2)CH3(g) + 65 CH3C(CH3)NH(g) + 30 H2(g) + 64 CH3(g) + 1.6 CH4(g) + 6.5 HCl(g)", "route": "One closed route along that cycle's net flows, for one unit of TiN. Others run beside it, so its net reaction needn't be the balance.", "net": {"reaction": "TiCl4(g) + 2 (CH3)3CNH2(g) → TiN(s) + CH3C(CH2)CH3(g) + CH3C(CH3)NH(g) + CH3(g) + 4 HCl(g)", "electronic energy, and free energy at 200, 300 and 400 °C with each gas at 1 bar, in eV": {"rev-vdW-DF2": [5.5, 2.04, 1.46, 0.88], "r²SCAN+rVV10": [5.68, 2.22, 1.64, 1.05], "optB88-vdW": [5.53, 2.07, 1.49, 0.91], "RPBE": [5.31, 1.85, 1.27, 0.68]}, "agreement": "The functionals agree on the sign at 300 °C, where they differ by up to 0.37 eV, or 25% of its mean size."}, "doses": [{"dose": "TiCl4", "sum": "TiCl4(g) → TiCl4*", "steps": [{"step": "TiCl4(g) → TiCl4*", "rev-vdW-DF2": [-3.84, 0.0, 3.8, 3.7, 3.7], "r²SCAN+rVV10": [-4.39, 0.0, 3.8, 3.7, 3.7], "optB88-vdW": [-4.0, 0.0, 3.8, 3.7, 3.7], "RPBE": [-2.08, 0.0, 3.8, 3.7, 3.7]}]}, {"dose": "(CH3)3CNH2", "sum": "TiCl4* + 2 (CH3)3CNH2(g) → TiN(s) + CH3C(CH2)CH3(g) + CH3C(CH3)NH(g) + CH3(g) + 4 HCl(g)", "steps": [{"step": "(CH3)3CNH2(g) → (CH3)3CNH2*", "times": "2", "rev-vdW-DF2": [-1.07, 0.0, 5.0, 4.9, 4.9], "r²SCAN+rVV10": [-1.21, 0.0, 5.0, 4.9, 4.9], "optB88-vdW": [-1.19, 0.0, 5.0, 4.9, 4.9], "RPBE": [-0.1, 0.0, 1.0, 1.1, 1.2]}, {"step": "(CH3)3CNH2* → (CH3)3CNH* + H*", "rev-vdW-DF2": [0.73, 1.05, 2.9, 4.6, 5.8], "r²SCAN+rVV10": [0.51, 1.03, 3.1, 4.8, 5.9], "optB88-vdW": [0.6, 1.09, 2.6, 4.3, 5.5], "RPBE": [0.65, 1.14, 2.0, 3.8, 5.1], "bonds_at_the_saddle": "N–H 1.52 Å", "log10_prefactor": 13.9}, {"step": "(CH3)3CNH2* → CH3C(CH3)CH3* + NH2*", "rev-vdW-DF2": [0.46, 1.78, -3.0, 0.1, 2.3], "r²SCAN+rVV10": [0.2, 1.62, -1.3, 1.5, 3.5], "optB88-vdW": [0.31, 1.68, -1.9, 1.0, 3.0], "RPBE": [0.48, 1.69, -2.0, 0.9, 3.0], "bonds_at_the_saddle": "C–N 2.49 Å", "log10_prefactor": 15.8}, {"step": "(CH3)3CNH* → CH3C(CH3)NH* + CH3*", "rev-vdW-DF2": [0.7, 1.54, -2.8, 0.0, 2.0], "r²SCAN+rVV10": [0.71, 1.6, -3.5, -0.5, 1.5], "optB88-vdW": [0.67, 1.53, -2.7, 0.1, 2.0], "RPBE": [0.56, 1.64, -3.9, -0.9, 1.2], "bonds_at_the_saddle": "C–C 2.29 Å", "log10_prefactor": 13.5}, {"step": "TiCl4* → TiCl3* + Cl*", "rev-vdW-DF2": [0.96, 1.23, 0.3, 2.6, 4.2], "r²SCAN+rVV10": [0.88, 1.3, -0.5, 1.9, 3.6], "optB88-vdW": [0.92, 1.2, 0.5, 2.8, 4.3], "RPBE": [0.67, 1.13, 1.3, 3.4, 4.9], "bonds_at_the_saddle": "Ti–Cl 3.87 Å", "log10_prefactor": 13.4}, {"step": "CH3C(CH3)CH3* → CH3C(CH2)CH3* + H*", "rev-vdW-DF2": [0.58, 1.38, 1.2, 3.5, 5.1], "r²SCAN+rVV10": [0.62, 1.57, -0.9, 1.8, 3.7], "optB88-vdW": [0.54, 1.39, 1.1, 3.4, 5.1], "RPBE": [0.56, 1.15, 3.6, 5.5, 6.9], "bonds_at_the_saddle": "C–H 1.58 Å", "log10_prefactor": 15.6}, {"step": "CH3C(CH2)CH3* → CH3C(CH2)CH3(g)", "rev-vdW-DF2": [0.64, 0.64, 10.1, 11.1, 11.8], "r²SCAN+rVV10": [0.79, 0.79, 8.6, 9.9, 10.7], "optB88-vdW": [0.76, 0.76, 8.9, 10.1, 11.0], "RPBE": [-0.29, 0.0, 13.0, 13.1, 13.1], "log10_prefactor": 16.8}, {"step": "CH3C(CH3)NH* → CH3C(CH3)NH(g)", "rev-vdW-DF2": [1.04, 1.04, 6.6, 8.3, 9.5], "r²SCAN+rVV10": [1.15, 1.15, 5.4, 7.3, 8.7], "optB88-vdW": [1.13, 1.13, 5.6, 7.5, 8.8], "RPBE": [0.27, 0.27, 13.0, 13.1, 13.1], "log10_prefactor": 17.5}, {"step": "TiCl3* + NH2* → Ti(NH2)Cl3*", "rev-vdW-DF2": [-1.68, 0.1, 10.9, 11.1, 11.2], "r²SCAN+rVV10": [-1.65, 0.23, 9.5, 10.0, 10.3], "optB88-vdW": [-1.64, 0.11, 10.8, 11.0, 11.2], "RPBE": [-1.4, 0.26, 9.2, 9.7, 10.1], "bonds_at_the_saddle": "Ti–N 4.20 Å", "log10_prefactor": 12.0}, {"step": "Ti(NH2)Cl3* → Ti(NH)Cl3* + H*", "rev-vdW-DF2": [0.87, 1.38, -0.3, 2.0, 3.6], "r²SCAN+rVV10": [0.72, 1.43, -0.8, 1.6, 3.3], "optB88-vdW": [0.77, 1.44, -1.0, 1.4, 3.1], "RPBE": [0.81, 1.47, -1.3, 1.2, 2.9], "bonds_at_the_saddle": "N–H 1.41 Å", "log10_prefactor": 14.1}, {"step": "Ti(NH)Cl3* → Ti(NH)Cl2* + Cl*", "rev-vdW-DF2": [0.61, 0.86, 4.0, 5.6, 6.7], "r²SCAN+rVV10": [0.65, 0.92, 3.3, 5.0, 6.2], "optB88-vdW": [0.59, 0.84, 4.2, 5.7, 6.8], "RPBE": [0.33, 0.77, 5.0, 6.4, 7.4], "bonds_at_the_saddle": "Ti–Cl 3.85 Å", "log10_prefactor": 13.1}, {"step": "Ti(NH)Cl2* → TiNCl2* + H*", "rev-vdW-DF2": [0.73, 1.2, 0.5, 2.5, 4.0], "r²SCAN+rVV10": [0.55, 1.22, 0.2, 2.3, 3.8], "optB88-vdW": [0.62, 1.27, -0.2, 1.9, 3.5], "RPBE": [0.68, 1.3, -0.6, 1.7, 3.2], "bonds_at_the_saddle": "N–H 1.36 Å", "log10_prefactor": 13.1}, {"step": "TiNCl2* → TiNCl* + Cl*", "rev-vdW-DF2": [1.22, 1.48, -2.8, -0.1, 1.9], "r²SCAN+rVV10": [1.09, 1.57, -3.8, -0.9, 1.1], "optB88-vdW": [1.17, 1.46, -2.6, 0.1, 2.0], "RPBE": [1.03, 1.44, -2.4, 0.3, 2.1], "bonds_at_the_saddle": "Ti–Cl 3.98 Å", "log10_prefactor": 12.9}, {"step": "TiNCl* → TiN* + Cl*", "rev-vdW-DF2": [1.05, 1.18, -0.2, 2.0, 3.5], "r²SCAN+rVV10": [1.22, 1.37, -2.2, 0.3, 2.1], "optB88-vdW": [1.04, 1.17, -0.1, 2.1, 3.6], "RPBE": [1.05, 1.24, -0.9, 1.4, 3.1], "bonds_at_the_saddle": "Ti–Cl 3.76 Å", "log10_prefactor": 12.4}, {"step": "TiN* → TiN(s), as at a kink, with no saddle by assumption", "reaction_energy_eV": {"rev-vdW-DF2": -4.02, "r²SCAN+rVV10": -4.18, "optB88-vdW": -3.94, "RPBE": -3.71}}, {"step": "CH3* → CH3(g)", "rev-vdW-DF2": [1.82, 1.82, -2.9, 0.2, 2.4], "r²SCAN+rVV10": [1.85, 1.85, -3.3, -0.1, 2.2], "optB88-vdW": [1.88, 1.88, -3.5, -0.2, 2.0], "RPBE": [1.46, 1.46, 0.9, 3.4, 5.2], "log10_prefactor": 16.3}, {"step": "Cl* + H* → HCl(g)", "times": "4", "note": "No minimum was found for HCl*, whose pieces stand for it.", "rev-vdW-DF2": [1.44, 1.44, -0.1, 2.5, 4.3], "r²SCAN+rVV10": [1.84, 1.84, -4.4, -1.0, 1.3], "optB88-vdW": [1.62, 1.62, -2.1, 0.9, 3.0], "RPBE": [1.11, 1.11, 3.4, 5.4, 6.8], "log10_prefactor": 15.2}]}]}, "competing_reactions": {"fastest_steps_of_each_reactant_and_ligand": {"TiCl4*": [{"step": "TiCl4* → TiCl3* + Cl*", "values": "as above"}, {"step": "TiCl4* + H* → TiCl3* + Cl* + H*", "note": "Its top is the highest of several saddles. No minimum was found for HCl*, whose pieces stand for it.", "rev-vdW-DF2": [0.96, 2.03, -8.0, -4.2, -1.5], "r²SCAN+rVV10": [0.88, 2.29, -10.8, -6.4, -3.4], "optB88-vdW": [0.92, 2.12, -9.0, -5.0, -2.2], "RPBE": [0.67, 1.82, -5.7, -2.3, 0.2], "bonds_at_the_saddle": "Ti–Cl 3.81 Å, Cl–H 1.33 Å", "log10_prefactor": 13.7}, {"step": "TiCl4* → TiCl4(g)", "rev-vdW-DF2": [3.84, 3.84, -21.9, -15.0, -10.1], "r²SCAN+rVV10": [4.39, 4.39, -27.7, -19.8, -14.2], "optB88-vdW": [4.0, 4.0, -23.6, -16.4, -11.3], "RPBE": [2.08, 2.08, -3.1, 0.5, 3.1], "log10_prefactor": 18.8}], "(CH3)3CNH2*": [{"step": "(CH3)3CNH2* → (CH3)3CNH2(g)", "rev-vdW-DF2": [1.07, 1.07, 6.6, 8.4, 9.6], "r²SCAN+rVV10": [1.21, 1.21, 5.1, 7.2, 8.6], "optB88-vdW": [1.19, 1.19, 5.3, 7.3, 8.7], "RPBE": [0.1, 0.1, 13.0, 13.1, 13.1], "log10_prefactor": 17.8}, {"step": "(CH3)3CNH2* → (CH3)3CNH* + H*", "values": "as above"}, {"step": "(CH3)3CNH2* → CH3C(CH2)(CH3)NH2* + H*", "rev-vdW-DF2": [0.9, 1.36, -1.2, 1.1, 2.7], "r²SCAN+rVV10": [0.66, 1.35, -1.1, 1.2, 2.8], "optB88-vdW": [0.79, 1.42, -1.9, 0.5, 2.2], "RPBE": [1.0, 1.6, -3.7, -1.0, 0.9], "bonds_at_the_saddle": "C–H 1.58 Å", "log10_prefactor": 13.0}]}, "the_precursor_alone": {"about": "One dose and purge of the precursor on the clean face at 400 °C, in rev-vdW-DF2's simulation.", "gases_given_off_less_taken_up_per_nm2": {"TiCl4(g)": -2.4, "TiCl3(g)": 0.038}, "left_on_each_nm2": {"TiCl4*": 2.4}, "one_of_its_routes": "TiCl4(g) → TiCl4*", "steps": [{"step": "TiCl4(g) → TiCl4*", "values": "as above"}]}, "by_thermodynamics": {"about": "Each reactant's most favourable overall reaction by itself or with the film, whatever its rate, among the calculated solids and this network's gases, by rev-vdW-DF2's free energy at 300 °C.", "TiCl4": "none", "(CH3)3CNH2": {"reaction": "(CH3)3CNH2(g) → 5/4 C(s) + 1/2 N2(g) + 11/4 CH4(g)", "electronic energy, and free energy at 200, 300 and 400 °C with each gas at 1 bar, in eV": {"rev-vdW-DF2": [-0.53, -2.19, -2.48, -2.77], "r²SCAN+rVV10": [-0.49, -2.15, -2.44, -2.73], "optB88-vdW": [-0.62, -2.29, -2.58, -2.87], "RPBE": [-0.92, -2.58, -2.88, -3.17]}, "agreement": "The functionals agree on the sign at 300 °C, where they differ by up to 0.44 eV, or 17% of its mean size."}}, "decomposition_in_the_gas": {"method": "Single points in Gaussian bases in our DFT code, on PBE0-D3(BJ) structures, for the single steps that a search with the learned potential OrbMol-v2 found likeliest. Saddles have transition-state theory's rates, and bonds that break without one a ceiling, from rejoining at every collision. The rates are for 10 Pa of the vapour in 100 Pa of N2, and are forward ones alone, so less is lost where the products rejoin. Surfaces, chains and routes of several steps aren't counted, and can be far faster. Against 5 measured rates of silanes' and aluminium alkyls' eliminations at high pressure, the rates were off by a mean factor of 18.1 in ωB97M-V, 19.8 in PBE0-D3(BJ) and 86.0 in r²SCAN-D4. As free-energy barriers, in ωB97M-V, 8 differences between them of over 0.2 eV (0.68 on average) were 29% off, and 100% had the right sign. So ωB97M-V missed our pass mark (tenfold, with differences under 50% off and 85% right in sign). No transition metal's rate was checked, nor the slowing at low pressure. These rates aren't in the simulation.", "TiCl4": {"fastest_at_400_°C": "TiCl4 → TiCl3 + Cl", "log10 of a ceiling on the calculated channels' forward rate per second at 200, 300 and 400 °C": {"ωB97M-V": [-22.1, -15.8, -11.4], "PBE0-D3(BJ)": [-23.9, -17.2, -12.6], "r²SCAN-D4": [-27.6, -20.2, -15.1], "ωB97M(2)": [-24.8, -17.9, -13.2], "CCSD(T)": [-24.4, -17.6, -13.0]}}, "(CH3)3CNH2": {"fastest_at_400_°C": "(CH3)3CNH2 → CH3C(CH3)NH2 + CH3", "log10 of a ceiling on the calculated channels' forward rate per second at 200, 300 and 400 °C": {"ωB97M-V": [-17.9, -11.6, -7.0], "PBE0-D3(BJ)": [-16.1, -9.9, -5.6], "r²SCAN-D4": [-13.8, -7.9, -3.9], "ωB97M(2)": [-18.6, -12.3, -7.6], "CCSD(T)": [-18.3, -11.8, -7.1]}}}}, "simulated_growth": {"about": "Simulated every 25 °C. Growth is the metal's atoms a nm² in the last cycle, and counts from 0.15. It's unlimited, as in chemical vapour deposition, if it's over 30 or if a dose of the precursor by itself still deposits over a quarter as much after 200 to 1,900 s of it, on the shared steps, which lack any traps or routes that this cycle's add. That deposit may then still be changing, by tenfold or more. What one reactant deposits otherwise is named at about that share, and etching is a net loss of the metal. Such rates assume an endless supply of gas. Self-limited growth needn't be saturated, since the cycle may clear the residues that stop a reactant by itself. A window is where growth is self-limited, the metal's share of the deposit is within 9 at.% of the film's, the precursor doesn't go on depositing with its residues, and no foreign solid is named. One is named only if it's favoured at the end of every dose (in unlimited growth, of the precursor's), among the elements and the incomplete set of compounds, nearly all binary, that were calculated. The face also has to hold over one atom a nm² of each of its foreign elements, even if only in whole ligands, so a solid may be favoured within a window too. Of several, the one that gains most for each of its atoms is named, though another may be more stable. All four functionals put every checked deposition from a halide, a carbonyl or RuO4 too far uphill, by about half of its enthalpy's mean size, so a lack of growth, or etching, may be false even where they agree.", "doubt": "On a nitride the model has only some of the states through which a real cycle may run, and the metal has to lose its halogens and organic ligands before it joins the film. That can decide the outcome, so a lack of growth may be false.", "rev-vdW-DF2": {"outcomes": {"50 to 500 °C": "no growth of TiN", "525 to 600 °C": "self-limited growth", "625 to 650 °C": "no growth of TiN"}, "°C": [100, 150, 200, 250, 300, 350, 400], "Ti in a cycle": [0, 0, 0, 0, 0, 0, 0], "N in a cycle": [0, 0, 0, 0, 0, 0, 0], "Ti from the precursor alone": [0, 0, 0, 0, 0, 0, 0], "at_400_°C_where_the_cycles_give_no_growth": {"left_on_each_nm2": {"TiCl4*": 1.7, "Ti(NH)Cl3*": 0.33, "TiNCl3*": 0.25, "TiNCl2*": 0.15}, "most_limiting_step": "Cl* + H* → HCl(g), in the dose and purge of TiCl4. Its barrier on the bare face is 1.44 eV. Made ten times faster both ways, it raises the growth a few cycles later from 0.00023 to 0.0055, the most of 29 tried that pile up no residue. Over the last 20 of 200 more cycles the mean growth is 0.0028 with that haste, and 0.00012 without."}}, "r²SCAN+rVV10": {"outcomes": {"50 to 500 °C": "no growth of TiN", "525 to 600 °C": "self-limited growth", "625 to 650 °C": "no growth of TiN"}, "°C": [100, 150, 200, 250, 300, 350, 400], "Ti in a cycle": [0, 0, 0, 0, 0, 0, 0], "N in a cycle": [0, 0, 0, 0, 0, 0, 0], "Ti from the precursor alone": [0, 0, 0, 0, 0, 0, 0], "at_400_°C_where_the_cycles_give_no_growth": {"left_on_each_nm2": {"TiCl4*": 2.1, "Cl*": 0.9}}}, "optB88-vdW": {"outcomes": {"50 to 450 °C": "no growth of TiN", "475 to 600 °C": "self-limited growth", "625 to 650 °C": "no growth of TiN"}, "°C": [100, 150, 200, 250, 300, 350, 400], "Ti in a cycle": [0, 0, 0, 0, 0, 0, 0], "N in a cycle": [0, 0, 0, 0, 0, 0, 0], "Ti from the precursor alone": [0, 0, 0, 0, 0, 0, 0], "at_400_°C_where_the_cycles_give_no_growth": {"left_on_each_nm2": {"TiCl4*": 1.2, "Ti(NH)Cl3*": 0.59, "TiNCl3*": 0.48, "TiNCl2*": 0.14}, "most_limiting_step": "Cl* + H* → HCl(g), in the dose and purge of TiCl4. Its barrier on the bare face is 1.62 eV. Made ten times faster both ways, it raises the growth a few cycles later from 0.00022 to 0.0044, the most of 30 tried that pile up no residue. Over the last 20 of 200 more cycles the mean growth is 0.0046 with that haste, and 0.00021 without."}}, "RPBE": {"outcomes": {"50 to 650 °C": "no growth of TiN"}, "°C": [100, 150, 200, 250, 300, 350, 400], "Ti in a cycle": [0, 0, 0, 0, 0, 0, 0], "N in a cycle": [0, 0, 0, 0, 0, 0, 0], "Ti from the precursor alone": [0, 0, 0, 0, 0, 0, 0], "at_400_°C_where_the_cycles_give_no_growth": {"left_on_each_nm2": {"Cl*": 5.5}}}, "rev-vdW-DF2, if every adsorbate crowds every other": {"50 to 525 °C": "no growth of TiN", "550 to 600 °C": "self-limited growth", "625 to 650 °C": "no growth of TiN"}, "rev-vdW-DF2, if a metal atom can join or leave the film with one halogen, as at a kink": {"50 to 500 °C": "no growth of TiN", "525 to 600 °C": "self-limited growth", "625 to 650 °C": "no growth of TiN"}}, "one_simulated_cycle": {"about": "Cycle 100 of rev-vdW-DF2's simulation at 525 °C, on each nm². Only the largest amounts are given.", "doses": [{"dose": "TiCl4", "gases_given_off_less_taken_up": {"TiCl4(g)": -0.9, "TiCl3(g)": 0.62}, "left_after_its_purge": {"TiCl4*": 2.0, "Cl*": 0.62}, "change_in_solids": {}}, {"dose": "(CH3)3CNH2", "gases_given_off_less_taken_up": {"(CH3)3CNH2(g)": -17, "CH3C(CH3)NH(g)": 17, "CH3(g)": 16, "H2(g)": 7.6, "HCl(g)": 1.6, "CH4(g)": 0.41, "CH3C(CH2)CH3(g)": 0.25}, "left_after_its_purge": {"TiCl4*": 1.7}, "change_in_solids": {"TiN(s)": 0.25}}]}, "simulated_window_up_to_400_°C": {"rev-vdW-DF2": "none", "r²SCAN+rVV10": "none", "optB88-vdW": "none", "RPBE": "none", "agreement": "No functional has one.", "rev-vdW-DF2, if every adsorbate crowds every other": "none", "rev-vdW-DF2, if the steps whose tops weren't found have no barrier": "none", "rev-vdW-DF2, if a metal atom can join or leave the film with one halogen, as at a kink": "none"}}